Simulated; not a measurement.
{"material": "amorphous SiO₂/largely crystalline HfO₂ with an oxide layer of 75% Li and 25% Th", "family": "dipole layers between amorphous silica and largely crystalline hafnia", "design": {"dopant": "Th", "codopant": "Li", "share": 75}, "added_cations_1e14_per_cm2": {"Li": 5.44, "Th": 1.81}, "method": "Learned potentials made this structure. NEP89 quenched the two films, and PET-MAD relaxed them, and then, with every mass set to 25 u, melted the middle of the stack at 5000 K, held it at 3200 K for 4.5 ps, cooled it to 1400 K in 9 ps and then to 100 K, and relaxed it. r²SCAN at 500 eV (PAW, Γ point, dipole correction) then relaxed it for up to 12 steps, towards 0.12 eV/Å. Atoms tagged 0 stayed where the potentials put them, and those tagged 2 moved as one body. The undoped stacks' and crystalline oxides' values were calculated beforehand in the DFT code, with the same PAW files. A threshold shift is the vacuum step of a blank, which is the same stack with a layer of HfO₂, less this stack's.", "check_against_measurements": "This method missed its check: for six elements, differences between mean shifts were 0.32 V off, where 0.25 was allowed and predicting no change gives 0.44. That supports a large change's direction, and not its size. The other quantities are unchecked. No measured shift was compared for Li. No measured shift was compared for Th.", "limits": "There is no silicon channel, gate metal or fixed charge, and the layer was put at the interface by hand. The potentials have no explicit long-range electrostatics. PET-MAD's energies favour large dipoles more than r²SCAN's do, so it probably exaggerates differences between layers. The slab's free faces can set its gap. The melt's height is fixed by an assumed volume for each oxide, which the added thickness mostly repeats.", "note": "This is one small glass. Its step scatters from glass to glass by 0.6 to 1.2 V, depending on the layer, so only the mean of many is a prediction. A state's shares are as the DFT code divides it among the atoms, and another division would give other shares.", "zero_of_the_shifts": "The blank only adds HfO₂ to HfO₂, which should shift nothing, yet its vacuum step lies 0.26 ± 0.05 V from that of the stack with no layer, for an unknown cause. So the zero of these shifts is unsure by about that much, and those from the blank were mostly more negative than the measured ones.", "threshold_shift_of_all_cells_V": {"mean": -0.895, "standard_error": 0.072, "cells": 128, "mean_from_the_stack_with_no_layer": -0.631}, "r2SCAN": {"vacuum_step_hafnia_less_silica_eV": -0.234, "slab_gap_eV": 4.472, "highest_filled_state_shares": {"Si": 0.0, "O": 0.95, "Hf": 0.05, "Li": 0.0, "Th": 0.0}, "lowest_empty_state_shares": {"Si": 0.3, "O": 0.66, "Hf": 0.02, "Li": 0.02, "Th": 0.0}, "threshold_shift_V": -1.013, "largest_force_left_eV_per_angstrom": 0.091, "dopants": {"Li": {"effective_coordination_number": 2.78, "oxygen_bond_angstrom": 1.936, "share_of_its_oxygens_on_Si": 0.38, "share_of_its_oxygens_on_Hf": 0.77}, "Th": {"effective_coordination_number": 6.0, "oxygen_bond_angstrom": 2.36, "share_of_its_oxygens_on_Si": 0.0, "share_of_its_oxygens_on_Hf": 1.0}}, "Si_O_Si_bridges": 43, "oxygens_on_one_Si": 10, "O_O_bonds": 0}, "structure_from_the_learned_potentials": {"cell_angstrom": [10.5, 10.5, 28.0], "elements": "Si O O O O O O Si O Si O O Si O Si Si O O O O O O O Si O Si Si Si O Si O O Si O Si O O O Si Si O O O O O O Si Si O O O O O O Si Si O O O O O Si Si O O O O Si O Si O Si Hf O O Hf O O Hf Hf Hf O O Hf O O Hf O O O O O O Hf Hf O O Hf O O O O O O O O Hf O O Hf O O Hf Hf O O Hf O O O O O O Hf O Hf O O O Hf O O O Hf Hf Hf Hf O O O O O Hf Hf O O Li Th O O Li O Th Li O Li Li Li O", "tags": "111010101010111010011001010101100011111010010110000111001101001101000001211112221112221121212212111211121112221221221211222121111212212121212222111111111111111", "positions_angstrom": [[7.581, 2.508, 10.799], [0.091, 9.3, 11.526], [1.85, 5.987, 11.026], [4.388, 4.452, 6.116], [9.846, 6.778, 11.559], [7.135, 4.186, 6.049], [1.22, 2.316, 11.666], [8.097, 5.47, 6.425], [7.318, 7.211, 14.868], [2.338, 1.19, 5.86], [6.547, 1.611, 9.837], [5.652, 2.505, 7.494], [5.582, 7.398, 9.678], [6.995, 6.566, 9.892], [0.402, 5.545, 11.621], [0.326, 8.301, 8.486], [8.141, 8.771, 11.797], [5.387, 7.601, 8.094], [7.51, 8.94, 7.027], [6.092, 10.048, 12.746], [2.464, 8.512, 12.16], [2.685, 3.723, 7.828], [7.8, 0.941, 7.618], [0.064, 2.782, 10.592], [9.202, 10.196, 5.472], [6.63, 3.119, 13.813], [0.176, 9.542, 5.803], [2.963, 7.756, 13.512], [9.549, 5.746, 5.724], [2.613, 1.562, 11.264], [7.005, 2.604, 12.283], [5.148, 8.707, 5.832], [6.307, 1.23, 8.265], [0.181, 9.492, 7.417], [1.611, 9.179, 10.984], [2.713, 3.98, 14.944], [9.466, 8.267, 9.4], [4.279, 6.644, 10.264], [7.352, 5.191, 9.146], [5.132, 10.328, 6.088], [9.132, 2.01, 10.742], [1.743, 5.409, 5.888], [5.978, 4.854, 8.33], [3.581, 1.471, 12.528], [0.517, 6.892, 7.695], [3.287, 2.154, 9.836], [3.439, 5.772, 11.357], [0.481, 6.482, 6.121], [0.49, 7.967, 5.336], [2.345, 2.781, 5.403], [3.814, 0.568, 5.543], [5.851, 8.839, 10.372], [1.567, 8.463, 9.523], [10.285, 4.36, 10.709], [2.765, 4.144, 6.258], [6.256, 7.944, 6.763], [7.55, 4.004, 10.186], [3.65, 6.359, 12.917], [8.501, 5.274, 8.0], [2.245, 0.109, 10.706], [6.557, 0.323, 5.425], [7.849, 10.387, 6.356], [6.49, 8.778, 11.877], [0.541, 5.015, 13.114], [1.267, 0.123, 5.231], [0.763, 2.486, 9.171], [5.297, 0.058, 7.714], [2.272, 2.344, 8.574], [1.971, 1.234, 7.444], [5.749, 4.013, 6.94], [7.004, 6.656, 6.145], [9.451, 8.251, 11.025], [10.105, 2.17, 22.334], [7.44, 0.39, 19.187], [10.165, 0.123, 17.92], [0.676, 5.76, 18.658], [1.987, 9.015, 16.977], [3.707, 3.919, 22.76], [2.264, 7.418, 21.239], [4.855, 5.667, 22.327], [6.303, 5.543, 18.584], [7.458, 9.11, 17.027], [5.178, 0.824, 17.984], [10.103, 5.669, 22.342], [6.105, 5.668, 20.742], [6.147, 0.417, 22.708], [3.357, 0.201, 17.366], [2.072, 7.41, 19.093], [8.955, 7.42, 22.769], [7.013, 7.421, 19.077], [8.958, 0.426, 22.768], [3.406, 0.473, 15.401], [8.956, 3.918, 22.764], [4.854, 9.165, 22.332], [0.74, 9.119, 18.607], [0.854, 9.163, 20.757], [8.34, 2.295, 17.322], [8.823, 4.07, 16.329], [1.845, 5.808, 16.951], [0.898, 3.921, 22.707], [6.078, 7.355, 12.466], [4.344, 6.401, 15.766], [4.145, 8.655, 14.134], [3.382, 9.166, 20.945], [0.25, 3.407, 15.914], [5.745, 4.505, 13.79], [3.329, 7.339, 17.226], [8.634, 2.17, 20.945], [0.898, 0.419, 22.707], [7.52, 7.42, 21.235], [1.983, 4.046, 19.028], [3.706, 7.417, 22.759], [10.106, 9.169, 22.344], [5.642, 6.489, 14.204], [8.633, 9.172, 20.958], [3.379, 5.668, 20.943], [1.055, 5.224, 14.986], [0.861, 2.168, 20.751], [7.351, 3.945, 19.245], [2.104, 0.239, 19.078], [0.853, 5.672, 20.755], [3.385, 2.166, 20.95], [6.148, 3.924, 22.707], [6.707, 2.171, 18.472], [3.707, 0.416, 22.763], [6.306, 9.325, 18.554], [4.483, 8.881, 17.773], [7.556, 5.592, 17.03], [5.557, 3.634, 17.565], [7.521, 0.42, 21.241], [10.039, 7.469, 18.174], [8.632, 5.671, 20.954], [6.146, 7.414, 22.703], [8.555, 7.468, 16.469], [7.518, 3.921, 21.235], [4.614, 0.355, 13.838], [4.854, 2.168, 22.339], [9.796, 5.857, 15.75], [6.108, 2.174, 20.757], [9.887, 4.331, 18.27], [0.897, 7.42, 22.717], [6.108, 9.164, 20.75], [2.269, 3.917, 21.234], [2.27, 0.416, 21.236], [2.338, 2.023, 17.161], [3.886, 4.264, 11.426], [4.66, 3.565, 9.956], [0.363, 2.228, 18.33], [9.566, 8.766, 15.41], [7.946, 3.428, 14.67], [8.539, 8.364, 13.872], [4.354, 5.951, 18.312], [3.49, 4.023, 17.072], [0.86, 8.658, 15.404], [5.69, 1.932, 14.417], [1.812, 2.265, 15.246], [3.889, 3.819, 13.314], [8.864, 10.298, 16.54], [1.791, 7.265, 14.511]]}, "structure_after_r2SCAN": {"cell_angstrom": [10.5, 10.5, 28.0], "elements": "Si O O O O O O Si O Si O O Si O Si Si O O O O O O O Si O Si Si Si O Si O O Si O Si O O O Si Si O O O O O O Si Si O O O O O O Si Si O O O O O Si Si O O O O Si O Si O Si Hf O O Hf O O Hf Hf Hf O O Hf O O Hf O O O O O O Hf Hf O O Hf O O O O O O O O Hf O O Hf O O Hf Hf O O Hf O O O O O O Hf O Hf O O O Hf O O O Hf Hf Hf Hf O O O O O Hf Hf O O Li Th O O Li O Th Li O Li Li Li O", "tags": "111010101010111010011001010101100011111010010110000111001101001101000001211112221112221121212212111211121112221221221211222121111212212121212222111111111111111", "positions_angstrom": [[7.629, 2.498, 10.789], [0.164, 9.328, 11.487], [1.974, 5.853, 10.976], [4.388, 4.452, 6.116], [10.014, 6.768, 11.519], [7.135, 4.186, 6.049], [1.257, 2.216, 11.657], [8.097, 5.47, 6.425], [7.507, 7.283, 14.848], [2.338, 1.19, 5.86], [6.552, 1.625, 9.837], [5.652, 2.505, 7.494], [5.635, 7.423, 9.684], [7.028, 6.562, 9.88], [0.53, 5.502, 11.63], [0.326, 8.301, 8.486], [8.242, 8.722, 11.824], [5.387, 7.601, 8.094], [7.51, 8.94, 7.027], [6.265, 10.08, 12.754], [2.479, 8.375, 12.098], [2.685, 3.723, 7.828], [7.8, 0.941, 7.618], [0.1, 2.736, 10.613], [9.202, 10.196, 5.472], [6.801, 3.124, 13.836], [0.176, 9.542, 5.803], [3.074, 7.745, 13.477], [9.549, 5.746, 5.724], [2.674, 1.509, 11.257], [7.115, 2.624, 12.287], [5.148, 8.707, 5.832], [6.307, 1.23, 8.265], [0.181, 9.492, 7.417], [1.683, 9.138, 10.953], [2.928, 4.018, 14.974], [9.482, 8.271, 9.408], [4.338, 6.688, 10.28], [7.356, 5.181, 9.144], [5.132, 10.328, 6.088], [9.164, 1.963, 10.71], [1.743, 5.409, 5.888], [5.978, 4.854, 8.33], [3.664, 1.446, 12.503], [0.517, 6.892, 7.695], [3.3, 2.149, 9.826], [3.562, 5.745, 11.359], [0.481, 6.482, 6.121], [0.49, 7.967, 5.336], [2.345, 2.781, 5.403], [3.814, 0.568, 5.543], [5.96, 8.863, 10.367], [1.594, 8.446, 9.485], [10.326, 4.305, 10.792], [2.765, 4.144, 6.258], [6.256, 7.944, 6.763], [7.588, 3.984, 10.158], [3.759, 6.332, 12.921], [8.501, 5.274, 8.0], [2.377, 0.044, 10.69], [6.557, 0.323, 5.425], [7.849, 10.387, 6.356], [6.593, 8.79, 11.882], [0.708, 5.03, 13.134], [1.267, 0.123, 5.231], [0.771, 2.485, 9.171], [5.297, 0.058, 7.714], [2.272, 2.344, 8.574], [1.971, 1.234, 7.444], [5.749, 4.013, 6.94], [7.004, 6.656, 6.145], [9.547, 8.233, 11.034], [10.352, 2.189, 22.344], [7.677, 0.41, 19.196], [10.396, 0.145, 17.961], [0.906, 5.785, 18.67], [2.213, 9.046, 16.99], [3.954, 3.938, 22.77], [2.511, 7.437, 21.249], [5.102, 5.686, 22.336], [6.548, 5.56, 18.593], [7.673, 9.129, 17.041], [5.394, 0.86, 18.021], [10.35, 5.689, 22.352], [6.352, 5.687, 20.752], [6.394, 0.436, 22.718], [3.59, 0.23, 17.397], [2.313, 7.429, 19.1], [9.202, 7.44, 22.779], [7.265, 7.44, 19.08], [9.205, 0.445, 22.778], [3.648, 0.504, 15.436], [9.203, 3.937, 22.774], [5.101, 9.184, 22.342], [0.972, 9.137, 18.625], [1.101, 9.182, 20.767], [8.58, 2.311, 17.334], [9.032, 4.084, 16.327], [2.074, 5.826, 16.957], [1.145, 3.94, 22.717], [6.138, 7.377, 12.458], [4.547, 6.524, 15.726], [4.203, 8.758, 14.006], [3.629, 9.185, 20.955], [0.442, 3.441, 15.881], [5.946, 4.528, 13.827], [3.551, 7.383, 17.243], [8.881, 2.19, 20.955], [1.145, 0.439, 22.717], [7.767, 7.439, 21.245], [2.218, 4.068, 19.03], [3.954, 7.437, 22.769], [10.352, 9.188, 22.354], [5.85, 6.502, 14.212], [8.88, 9.191, 20.968], [3.626, 5.687, 20.953], [1.253, 5.249, 15.0], [1.108, 2.188, 20.761], [7.608, 3.965, 19.252], [2.344, 0.257, 19.097], [1.1, 5.692, 20.765], [3.632, 2.186, 20.96], [6.395, 3.944, 22.717], [6.942, 2.195, 18.492], [3.954, 0.435, 22.773], [6.538, 9.345, 18.572], [4.718, 8.914, 17.769], [7.76, 5.62, 17.006], [5.796, 3.662, 17.589], [7.768, 0.44, 21.25], [10.286, 7.489, 18.169], [8.879, 5.69, 20.964], [6.394, 7.433, 22.713], [8.778, 7.496, 16.465], [7.765, 3.94, 21.245], [4.741, 0.381, 13.815], [5.1, 2.187, 22.349], [9.995, 5.884, 15.748], [6.354, 2.193, 20.766], [10.129, 4.355, 18.255], [1.144, 7.439, 22.727], [6.355, 9.183, 20.76], [2.516, 3.937, 21.244], [2.517, 0.436, 21.246], [2.532, 2.047, 17.18], [4.09, 4.261, 11.434], [4.788, 3.434, 10.013], [0.581, 2.243, 18.372], [9.77, 8.826, 15.427], [8.137, 3.402, 14.672], [8.651, 8.572, 13.936], [4.603, 5.974, 18.274], [3.712, 4.048, 17.099], [1.073, 8.699, 15.423], [5.841, 1.95, 14.412], [1.977, 2.334, 15.293], [4.068, 3.907, 13.363], [9.069, 10.359, 16.605], [1.946, 7.279, 14.533]]}, "run_times": ["melt and quench of 2 cells with the learned potential PET-MAD, 64 runs (159 atoms): 2,558 to 6,768 s each on 4 vCPUs (AMD EPYC, Intel Xeon).", "r²SCAN relaxation, 128 runs (159 atoms): 116 to 1,027 s each on 16 vCPUs (AMD EPYC, Intel Xeon).", "HSE06 single point, 4 runs (159 atoms): 545 to 753 s each on 16 vCPUs (Intel Xeon)."]}